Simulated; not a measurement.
{"formula": "ErPt2Si", "space_group": "Pnma", "property": "Bader charges", "method": {"name": "r²SCAN, with Bader's analysis of the density", "program": "our DFT code", "known_error": "In our tests on ten compounds of lanthanides with 4f in the core, our DFT code's charge on the lanthanide was 0.03 to 0.08 e higher than VASP's, and no other element's differed by more."}, "notes": ["A Bader charge is not an oxidation state: in a salt it's usually smaller, and in an alloy it also counts how the atoms share the space.", "Our own script averages the atoms' charges, and gives any maximum of the density on a bond between two like atoms of a non-metal or metalloid to those atoms.", "Electrons between the atoms, as in an electride, count as an atom's unless the density has a maximum there.", "The values leave out spin–orbit coupling.", "The remaining notes are on the crystal's structure and ground state.", "Er is calculated as trivalent, with its 4f electrons held in the core, so their moment and levels are left out. Its PAW file is pslibrary's, regenerated with an added f projector that was set by agreement with VASP.", "The ground state's values with spin–orbit coupling are our DFT code's without it, plus the changes that VASP finds in r²SCAN, since our DFT code can't add it with our PAW files that hold 4f electrons in the core."], "structure": {"cell": {"a": 7.228, "b": 6.917, "c": 5.472}, "sites": [["Er", "4c", 0.026, 0.25, 0.1374], ["Pt", "8d", 0.1822, 0.0505, 0.5906], ["Si", "4c", 0.3797, 0.25, 0.8637]], "relaxed_in": "r²SCAN", "starting_structure": "a calculated one from the Open Quantum Materials Database"}, "values": {"mean_charges_e": {"Er": 1.75, "Pt": -1.23, "Si": 0.7}, "mean_basin_volumes_Å3": {"Er": 14.2, "Pt": 21.4, "Si": 11.4}}, "ground_state": {"method": "r²SCAN", "program": "our DFT code", "energy_above_hull_meV_per_atom": 0, "magnetic_order_without_4f_moments": "none"}, "run_times": {"this_property": ["Our DFT code, r²SCAN single point with Bader charges (16 atoms, 350 k-points): 27 s on 16 vCPUs (AMD EPYC)."]}}